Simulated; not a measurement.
{"formula": "TbCr4Al8", "space_group": "I4/mmm", "property": "altermagnetism and spin splitting", "method": {"name": "r²SCAN", "program": "our DFT code", "known_error": "Its classing of a given order agreed with a second analysis for all 137 antiferromagnets in our tests, so it is as sure as the calculated order and structure."}, "notes": ["The class leaves out the moments of the 4f electrons that are held in the core, and so holds only while those have no order of their own.", "The remaining notes are on the crystal's structure and ground state.", "Tb is calculated as trivalent, with its 4f electrons held in the core, so their moment and levels are left out. Its PAW file is pslibrary's, regenerated with an added f projector that was set by agreement with VASP.", "r²SCAN can give a metal moments that are too large, or that the real one lacks, and can choose the wrong order."], "structure": {"cell": {"a": 9.017, "c": 5.19}, "sites": [["Tb", "2a", 0, 0, 0], ["Cr", "8f", 0.25, 0.25, 0.25], ["Al", "8i", 0.3488, 0, 0], ["Al", "8j", 0.2745, 0.5, 0]], "relaxed_in": "r²SCAN", "starting_structure": "a calculated one from the Materials Project"}, "values": {"is_altermagnet_without_4f_moments": false, "largest_spin_moment_within_a_sphere_without_4f_moments_μB": 2.9, "best_other_order_less_best_altermagnet_meV_per_magnetic_atom": -205}, "ground_state": {"method": "r²SCAN", "program": "our DFT code", "energy_above_hull_meV_per_atom": 0, "magnetic_order_without_4f_moments": "antiferromagnetic"}, "notes_on_the_results": {"notes": ["In the calculated order, spins are opposed in all of the Cr–Cr pairs at 2.59 Å. The real crystal's pattern can be another.", "It isn't an altermagnet, since a translation takes one spin's atoms to the other's, which makes the two spins' bands the same at every k-point. Of the orders that were searched, the best altermagnet lies 205 meV per Cr higher. That compares the best order of each sort on the structure and k-points of the search's rougher runs, and so leaves out what each gains by relaxing."]}}